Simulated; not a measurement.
{"what": "Modifying a surface, as before an etch: added HBr, on bare AlN(10-10)", "coverage": "9 HBr molecules in the cell, which is 9.7 per nm², or 3/2 for each (1×1) cell of the unreconstructed face", "series": "The coverage changes, through 1, 2, 3, 4, 6 and 9 in the cell.", "method": "Plane-wave PAW DFT in our DFT code, with a smooth cutoff centred on 570 eV, a Γ-centred 2×2 mesh, a dipole correction, and Gaussian smearing of 0.02 eV, extrapolated to zero. Slabs and gases were relaxed in r²SCAN+rVV10. RPBE, rev-vdW-DF2 and HSE06 are single points on the r²SCAN+rVV10 structures and lattice, and of those only rev-vdW-DF2 has dispersion. The cell keeps the untreated lattice, so a modified layer can be strained. Energies have no zero-point, thermal or spin–orbit terms, and none is a barrier. Each slab's energy had a search for lower electronic states, spin-polarised ones included (a lighter one in HSE06). Each gas is the lowest of a few shapes, in each functional's own lowest spin, which needn't be the measured ground state.", "starting_surface": "Al₄₈N₄₈, over 92.6 Å². The slab was cut from the bulk crystal, with 4 bilayers and a bare, relaxed back. The lowest 2 are held.", "search": "Basin hopping with short anneals, on the learned potentials PET-MAD-XS and PET-MAD-S (1.6), which have no spin, tried 26,296 structures, with the added atoms on the surface, in its bonds and beneath it. From the lowest, 400 more were tried on another learned potential. In at least one round the lowest there didn't count, as part of its layer had come off or stood too high. The lowest structures on like materials and with other added elements were also tried here, first on a learned potential. The structure shown was missed by this coverage's own search, and made from the lowest with another element in the added one's place. The surface's own atoms could move, but none was added or lost. A structure didn't count if a molecule had come off (but for a hydride that hydrogen bonds hold), if two like added atoms had bonded, if one lay among the held atoms, or if it stood over 6 Å above the starting top. DFT calculated 22 of them and relaxed 12, with PET-MAD-S choosing the optimiser's steps. The lowest in this cell needn't be the real surface's form, nor one that it can reach.", "known_errors": "This surface's values haven't been checked against measurements. On elemental metals, r²SCAN+rVV10 overbound 14 measured adatoms by a mean 12% of their bonds (0.41 eV), and RPBE erred by 5%. Against nine measured enthalpies of reactions among main-group gases, the bare electronic energies were off by a mean 2% (0.16 eV) in r²SCAN+rVV10, 8% in RPBE, 5% in rev-vdW-DF2 and 2% in HSE06. Against four of tungsten's fluorides, which also lack spin–orbit coupling, r²SCAN+rVV10 overbound by a mean 7% (0.9 eV). Removal energies haven't been checked against measurements, and aren't etch rates. They can jump by several eV between coverages, with how well the hole heals. Of about 1,600 whose remaining atoms another calculation also reached, a fifth were over 10% lower with the rest in its lowest known form. RPBE's removal energies can be far below the others'. In one test each on Si, TiN and HfO₂, relaxing the slabs in RPBE at its own volume raised them by 1, 5 and 19% (up to 0.65 eV), which closed under a fifth of that difference. A second search, twice as hard and from another seed, ended over 0.05 eV a cell above or below the first in 3 of 78 plain overlayers, and in 33 of 76 rebuilt layers. Those 33 differed by a median 3% of the mean reaction energy (0.04 eV), and four by over 10%. On the same structures and one k-point, VASP differed from our DFT code by a mean 0.7% in both 173 reaction energies (0.01 eV) and 100 removal energies (0.03 eV). Lower structures can still have been missed. A rebuilt layer's shift of levels depends on the structure that its search ended in, which all the methods share. In 76 such layers a second search moved it by a mean 22% (0.24 eV) in r²SCAN+rVV10, and by up to 2 eV, with a change of sign. It moved 78 plain overlayers' shifts by a mean 4%, and seven of those by 0.05 to 0.5 eV.", "lowest_structure_in_r²SCAN+rVV10": "Back bonds broken in the cell: 3. Added atoms that lie beneath a neighbour, other than H on N, O or a halogen: 1. Atoms other than H, N, O, S and halogens that lie over 1.2 Å from the starting places that they best match: 1 Al (up to 5.6 Å; 1 lifted by over 1.5 Å, and at most 4.9). Still whole: 1 of the 9 HBr.", "reaction_energies_eV (negative is downhill)": [{"reaction": "HBr(g) → HBr(surface, split or whole)", "mean_from_the_starting_surface": {"r²SCAN+rVV10": -2.3, "RPBE": -1.71, "rev-vdW-DF2": -2.12, "HSE06": -2.06}, "methods_on_its_sign": "they agree", "mean_from_6_to_9_in_the_cell": {"r²SCAN+rVV10": -0.77, "RPBE": -0.59, "rev-vdW-DF2": -0.72, "HSE06": -0.61}}], "taking_off_an_atom": {"about": "The energy to take one atom of the surface into the gas, alone or with ligands from within 5 Å. PET-MAD-S ranked up to 12 unlike atoms that have enough within that reach, mostly with only their own and the nearest others, and DFT relaxed what the easiest of those left behind. That had no further search, so each value is an upper bound on its reaction's energy in this cell. A lone atom was taken from a modified site. Bonds and moves are net changes, since a like atom can drop into the hole. Only these products were tried.", "from_this_surface": [{"leaves_as": "NH₃(g)", "its_unpaired_electrons_in_r²SCAN+rVV10": 0, "energy_eV": {"r²SCAN+rVV10": 3.08, "RPBE": 2.35, "rev-vdW-DF2": 2.86, "HSE06": 2.85}, "methods_on_the_sign": "they agree", "bonds_cut": {"Al–N": 2, "N–H": 2}, "net_bonds_gained_by_the_rest": {"Al–Br": 2}, "its_ligands": "It had 1 of its 3 ligands, and took 2 from other atoms.", "atoms_tried": 9, "largest_move_of_the_rest_Å": 2.86}], "gave_no_value": ["AlBr₃"]}, "the_modified_layer": {"about": "All in r²SCAN+rVV10, as means over each group. For the surface's own atoms, two numbers are the values before and after the modification. Bonds are judged by distance. A back bond joins two of the starting surface's atoms, other than H and terminal groups, and counts as broken once it's 25% longer or another atom has gone into it. ICOHP (more negative for a stronger covalent bond, and not a bond energy) and the bond order ICOBI come from our DFT code's own, still provisional projection, and compare only between bonds of the same elements. Bader's charges are left out where their basins are in doubt. Löwdin's depend on the projection, and show only trends.", "added_atoms": [{"atoms": "7 Br, bonded to 1 Al", "height_over_those_Å": 1.4, "Bader_charge_e": -0.78, "Löwdin_charge_e": -0.23, "Br–Al": {"length_Å": 2.273, "range_Å": [2.24, 2.3], "ICOHP_eV": -6.7, "ICOBI": 0.9}}, {"atoms": "1 Br, bonded to 1 H", "height_over_those_Å": -0.55, "Bader_charge_e": -0.2, "Löwdin_charge_e": -0.15, "Br–H": {"length_Å": 1.44, "ICOHP_eV": -6.74, "ICOBI": 0.89}}, {"atoms": "1 Br, bonded to 2 Al, with at least one of those over 0.6 Å above it", "height_over_those_Å": -0.2, "Bader_charge_e": -0.83, "Löwdin_charge_e": -0.14, "Br–Al": {"length_Å": 2.524, "range_Å": [2.39, 2.65], "ICOHP_eV": -4.24, "ICOBI": 0.54}}, {"atoms": "8 H, bonded to 1 N", "height_over_those_Å": 0.86, "Bader_charge_e": 0.4, "Löwdin_charge_e": 0.32, "H–N": {"length_Å": 1.027, "ICOHP_eV": -8.61, "ICOBI": 0.82}}, {"atoms": "1 H, bonded to 1 Br", "height_over_those_Å": 0.55, "Bader_charge_e": 0.16, "Löwdin_charge_e": 0.18, "H–Br": {"length_Å": 1.44, "ICOHP_eV": -6.74, "ICOBI": 0.89}}], "lowest_and_highest_added_atom_over_the_starting_top_Å": [-0.44, 5.38], "mean_distance_to_the_nearest_like_added_atom_Å": {"H": 2.82, "Br": 3.55}, "the_surface's_atoms": [{"atoms": "5 Al, bonded to 1 Br of the added atoms", "rise_Å": 0.29, "Bader_charge_e": [2.43, 2.48], "change_of_Löwdin_charge_e": -0.17, "back_bonds_an_atom": {"before": 3.0, "kept": 3.0}, "kept_back_bonds": {"to": "N", "length_Å": [1.81, 1.889], "ICOHP_eV": [-6.41, -5.32], "ICOBI": [0.776, 0.583]}}, {"atoms": "1 lifted Al, bonded to 4 Br of the added atoms", "rise_Å": 4.85, "Bader_charge_e": [2.43, 2.36], "change_of_Löwdin_charge_e": -0.46, "back_bonds_an_atom": {"before": 3.0, "kept": 0.0, "broken": 3.0}}, {"atoms": "8 N, bonded to 1 H of the added atoms", "rise_Å": -0.03, "Bader_charge_e": [-2.45, -2.09], "change_of_Löwdin_charge_e": 0.08, "back_bonds_an_atom": {"before": 3.2, "kept": 2.9, "broken": 0.4}, "kept_back_bonds": {"to": "Al", "length_Å": [1.829, 1.875], "ICOHP_eV": [-6.43, -5.63], "ICOBI": [0.735, 0.597]}}], "broken_back_bonds_in_the_cell": 3, "held_by_hydrogen_bonds_alone": {"HBr": 1}}, "levels_eV": {"about": "The edges are the highest filled and lowest empty levels on the mesh, from the vacuum over the top face. The whole slab's are often states of its untreated back, so the upper half's take only levels with a third or more of their weight above about the starting slab's middle, and can jump by 1 eV or more as a level crosses that share. They are a thin slab's, which may be surface states, and aren't the bulk's ionisation energy or electron affinity.", "edges": {"r²SCAN+rVV10": {"before": {"whole_slab": [-5.83, -2.68], "upper_half": [-5.83, -2.68]}, "after": {"whole_slab": [-7.62, -5.21], "upper_half": [-7.62, -3.4]}}, "HSE06": {"before": {"whole_slab": [-6.3, -2.43], "upper_half": [-6.3, -2.43]}, "after": {"whole_slab": [-8.12, -5.08], "upper_half": [-8.12, -3.23]}}}, "rise_of_the_vacuum_level_over_the_held_atoms'_potential": {"r²SCAN+rVV10": 2.65, "RPBE": 2.61, "rev-vdW-DF2": 2.43, "HSE06": 2.78}}, "other_structures": {"others_that_r²SCAN+rVV10_relaxed_to_within_0.01_to_0.2_eV_a_cell": 3}, "structure": {"about": "Relaxed in r²SCAN+rVV10, in Cartesian Å, and without its 48 deepest atoms.", "cell": [[10.556, 0.0, 0.0], [-4.685, 8.773, 0.0], [0.0, 0.0, 28.0]], "added": ["Br -0.90 5.90 16.23", "Br 5.88 6.76 16.08", "H 6.32 4.40 15.53", "Br 2.59 0.68 15.33", "Br 6.84 3.18 14.98", "Br 0.61 2.72 13.15", "Br 8.29 0.72 13.12", "Br 0.44 8.00 13.10", "Br 3.85 4.22 13.07", "Br -2.77 6.34 13.03", "H 6.97 3.41 11.86", "H 1.48 0.52 11.85", "H 4.25 1.95 11.83", "H -0.82 4.85 11.81", "H 1.89 6.35 11.81", "H 4.82 7.43 11.77", "H 4.95 5.29 10.44", "H 6.51 6.17 10.42"], "others": ["Al -2.53 7.26 15.51", "Al 2.94 4.39 10.97", "Al 8.04 1.41 10.96", "Al -2.14 7.33 10.95", "Al 0.59 8.75 10.93", "Al 0.20 2.94 10.93", "N 7.14 3.11 10.89", "N 1.67 0.21 10.88", "N 4.40 1.65 10.86", "N 2.05 6.04 10.84", "N -0.70 4.60 10.83", "N 4.83 7.44 10.75", "Al 5.84 8.76 10.04", "N -0.88 1.69 10.04", "N 1.85 3.15 10.03", "N 6.91 0.20 10.03", "Al 3.17 7.32 10.03", "Al 5.48 2.93 10.02", "Al 2.73 1.49 10.02", "Al 8.19 4.39 10.02", "N -0.52 7.52 10.01", "Al 0.38 5.88 10.00", "N -3.14 6.10 9.94", "N 4.51 4.53 9.92", "Al -1.17 2.19 8.23", "N 3.01 0.96 8.23", "N 5.75 2.41 8.23", "Al 6.64 0.73 8.23", "N 8.49 3.87 8.23", "Al 1.57 3.67 8.23", "N 0.67 5.34 8.22", "N -4.41 8.28 8.22", "Al -0.79 8.05 8.21", "N 3.40 6.81 8.21", "Al 4.29 5.14 8.17", "Al -3.52 6.61 8.17", "Al 6.84 3.66 7.34", "Al 4.11 2.20 7.34", "Al 4.49 8.06 7.33", "Al -0.98 5.12 7.33", "Al 1.36 0.76 7.33", "Al 1.75 6.60 7.33", "N 8.29 0.96 7.33", "N 0.47 2.43 7.33", "N 0.86 8.27 7.33", "N 5.95 5.34 7.31", "N 3.21 3.87 7.31", "N -1.87 6.80 7.31"]}, "run_times": ["r²SCAN+rVV10 relaxation of the starting surface in our DFT code, with other functionals' single points (96 atoms): 544 s on 16 vCPUs (Intel Xeon).", "r²SCAN+rVV10 relaxations of a gas in our DFT code, with other functionals' single points, 2 runs (2 to 4 atoms): 56 to 320 s each on 8 vCPUs (AMD EPYC).", "relaxations with the treatment undone, on the learned potential PET-MAD-S (1.6): 24 s on 16 vCPUs (Intel Xeon).", "HSE06 single points in our DFT code, from r²SCAN+rVV10's states (96 atoms): 525 s on 32 vCPUs (AMD EPYC 9755).", "basin hopping on the learned potentials PET-MAD-XS and PET-MAD-S (1.6), 2 runs (114 atoms): 2,953 to 5,939 s each on 16 vCPUs (AMD EPYC).", "random changes to structures, with no calculation, 2 runs: 7 to 8 s each on 4 vCPUs (AMD EPYC, Intel Xeon).", "relaxations with a learned potential, and not DFT, 6 runs (114 atoms): 1 to 42 s each on one shared H100.", "r²SCAN+rVV10 relaxations of a coverage's candidates in our DFT code, with other functionals' single points, 3 runs (114 atoms): 231 to 1,878 s each on 16 vCPUs (AMD EPYC, Intel Xeon 6975P-C).", "r²SCAN+rVV10 relaxations of the surfaces that products leave behind, in our DFT code, with other functionals' single points, 2 runs (110 atoms): 76 to 555 s each on 16 vCPUs (AMD EPYC 9755, Intel Xeon).", "HSE06 single points in our DFT code, from r²SCAN+rVV10's states (114 atoms): 39 s on one H100."]}